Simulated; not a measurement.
{"material": "amorphous Sn₇₆Ga₂₄ oxide", "family": "amorphous oxide semiconductors", "design": {"base": "Sn", "second": "Ga", "second_percent": 24, "third": null, "third_percent": 0, "fourth": null, "fourth_percent": 0}, "nominal_atomic_percent": {"Ga": 8.33, "O": 65.28, "Sn": 26.39}, "method": "The learned potential PET-MAD-S 1.6 cooled 6 melts of about 98 atoms (starting temperature 3300 to 3800 K) at 73 to 85 K/ps, with its pressure corrected to DFT's, to 45% of their starting temperature, and then to 300 K in a few ps. r²SCAN+rVV10 then relaxed each glass's atoms and volume at 0 K. Springs kept the hot anions from pairing. So fast a quench leaves more disorder than a real glass has, and the composition may really crystallise or unmix. VASP then calculated the cells in r²SCAN+rVV10 at one k-point, without spin. A cell counts as relaxed if no force is over 0.15 eV/Å. A learned potential proposes how the ions follow a strain or a field, and directions in which it slides are pinned. That can leave one cell's modulus a fifth too high. The moduli are Voigt's averages, an upper bound. Neighbours are counted within 1.32 times the cation's usual distance to its three nearest anions, and their means are over the cations. The mean bond length averages each kind of bond's median. The formation energy is from the elements' crystals and molecules, whose runs had their own cutoff and k-meshes, with no correction. The electrons' responses are plain r²SCAN's. ε∞ is from our DFT code, by perturbation theory on a 3×3×3 mesh, with the cells as VASP had relaxed them. The ions' part of κ is VASP's, with Born charges from a finite field at one k-point. The spectrum is VASP's, of independent electrons on a 3×3×3 mesh, with the empty bands raised by HSE06's shift. Tauc's line is fitted where α is 30,000 to 200,000 per cm, and no gap is given where it ends well below the cells' lowest transitions. The index is at 633 nm, from our DFT code's ε∞, with that spectrum's dispersion.", "check_against_measurements": {"summary": "Against measurements on dense films and bulk glasses of oxides and oxynitrides, this method's mean error, and its root-mean-square error in a change, were: density 1% low and 5% (45 cases); Young's modulus 18% low and 21% (29 cases); index 1% high and 3% (34 cases); dielectric constant κ 3% low and 37% (76 cases); Tauc gap 13% low and 23% (31 cases, and 1 with no value). Over amorphous materials of all sorts, they were 1% high and 2% for 50 bond lengths, and 1% high and 13% for 53 coordination numbers. No formation energy or thermal conductivity was compared. Those cases had ε∞ from VASP's finite field at one k-point, so the index and κ with our DFT code's ε∞ haven't been compared with measurements.", "properties": {"density": {"bar": "met", "least_change_taken_as_resolved": "12%"}, "Young's modulus": {"bar": "missed, with an error in a change of 21% (23% among films), against a bar of 11% and 64% for predicting no change", "least_change_taken_as_resolved": "26%"}, "refractive index": {"bar": "missed, with an error in a change of 4.1% among films, against a bar of 3.5% and 19% for predicting no change", "least_change_taken_as_resolved": "7%"}, "dielectric constant κ": {"bar": "missed, with an error in a change of 37% (45% among films), against a bar of 15% and 90% for predicting no change", "least_change_taken_as_resolved": "57%"}, "mean bond length": {"bar": "missed, with an error in a change of 2.7% among films, against a bar of 2% and 22% for predicting no change", "least_change_taken_as_resolved": "4%"}, "mean coordination number": {"bar": "missed, with an error in a change of 13% (15% among films), against a bar of 10% and 69% for predicting no change", "least_change_taken_as_resolved": "17%"}}}, "density_g_per_cm3": {"mean": 6.347, "standard_error": 0.061, "cells": 6}, "youngs_modulus_gpa": {"mean": 133.629, "standard_error": 8.136, "cells": 6}, "refractive_index": {"mean": 2.092, "standard_error": 0.009, "cells": 4}, "static_dielectric_constant": {"mean": 14.396, "standard_error": 0.246, "cells": 4}, "mean_coordination": {"mean": 5.652, "standard_error": 0.061, "cells": 6}, "mean_bond_length_angstrom": {"mean": 2.035, "standard_error": 0.002, "cells": 6}, "formation_energy_ev_per_atom": {"mean": -1.791, "standard_error": 0.007, "cells": 6}, "reuss_lower_bound_on_youngs_modulus_gpa": 122.89, "neighbours": {"Ga": {"O": {"number": 4.812, "median_distance_angstrom": 1.907}}, "O": {"Ga": {"number": 0.602, "median_distance_angstrom": 1.907}, "Sn": {"number": 2.401, "median_distance_angstrom": 2.068}}, "Sn": {"O": {"number": 5.91, "median_distance_angstrom": 2.068}}}, "notes_on_the_results": {"remarks": ["HSE06's highest filled and lowest empty levels at Γ, which may be a defect's, lie 2.41, 2.72, 2.34, 2.25 eV apart in the cells. It puts the six levels on each side of the gap 1.14 eV further apart, on average, than r²SCAN does.", "No Tauc gap is given, since the fitted line ends below the cells' lowest transitions.", "The cells' own indices are 2.083, 2.117, 2.084, 2.082, and those cells' mean density is 6.321 g/cm³."]}, "run_times": ["r²SCAN response to a field in our DFT code, 4 runs (98 atoms): 25 to 29 s each on one H100."]}